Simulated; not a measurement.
{"formula": "Zr", "space_group": "P6_3/mmc", "property": "phonon spectrum", "method": {"name": "harmonic phonons by finite displacements in r²SCAN", "program": "The DFT code for the forces and phonopy 4.13 for the interpolation, with our own scripts for the force constants and sums", "known_error": "In our tests on crystals that r²SCAN makes metals without moments, the entropy at 298 K was typically 2% from the measured one and at worst 13% too low (13 crystals), the highest optical frequency at Γ, without any longitudinal shift, typically 4% and at worst 14% (14), and the zone's boundary wasn't tested."}, "notes": ["The force constants are from frozen waves at 8 distinct wavevectors, on a superlattice that is at least 10 Å across.", "The electrons are smeared by 0.15 eV, which weakens any anomaly that comes from the Fermi surface.", "The sums over the modes are given whether or not the crystal survives to each temperature, and leave out anharmonicity, thermal expansion and the electrons' part.", "The k-points can move a metal's low modes far: in our tests a denser mesh raised one by half in one metal, and made a large imaginary one real in another.", "An instability that the Fermi surface causes between the calculated wavevectors could be missed, as could a weak one to a uniform strain.", "The Debye temperature is that of a Debye spectrum with the same mean frequency, and can lie far from the usual one, which rests on the sound waves.", "The dispersion's lines are in the reciprocal axes of the conventional cell, and run from Γ up to the wave that doubles the primitive cell. A point with * is interpolated, which is least sure for the lowest branches, and can make a real mode imaginary."], "structure": {"cell": {"a": 3.246, "c": 5.153}, "sites": [["Zr", "2c", "1/3", "2/3", 0.25]], "relaxed_in": "r²SCAN", "starting_structure": "a measured one from the Crystallography Open Database"}, "values": {"has_imaginary_modes": false, "highest_frequency_cm-1": 206, "optical_frequencies_at_gamma_cm-1": [87, 87, 145], "frequencies_at_zone_boundary_cm-1": {"A": [59, 59, 59, 59, 137, 137], "M": [76, 82, 158, 161, 180, 183], "L": [128, 128, 129, 129, 198, 198]}, "dispersion_cm-1": {"(ζ, 0, 0)": {"ζ = 0": [0, 0, 0, 87, 87, 145], "ζ = 1/8*": [36, 36, 66, 106, 117, 147], "ζ = 1/4": [61, 63, 125, 136, 152, 158], "ζ = 3/8*": [73, 78, 155, 156, 166, 178], "ζ = 1/2": [76, 82, 158, 161, 180, 183]}, "(ζ, ζ, 0)": {"ζ = 0": [0, 0, 0, 87, 87, 145], "ζ = 1/6*": [70, 91, 119, 152, 158, 161], "ζ = 1/4": [93, 125, 137, 146, 167, 194], "ζ = 1/3*": [122, 122, 142, 142, 159, 206], "ζ = 1/2": [76, 82, 158, 161, 180, 183]}, "(0, 0, ζ)": {"ζ = 0": [0, 0, 0, 87, 87, 145], "ζ = 1/8*": [16, 16, 45, 86, 86, 147], "ζ = 1/4*": [31, 31, 80, 80, 85, 149], "ζ = 3/8*": [46, 46, 71, 71, 116, 147], "ζ = 1/2": [59, 59, 59, 59, 137, 137]}}, "density_of_states": {"bin_width_cm-1": 20, "percent_of_modes": [0, 1, 2, 9, 16, 11, 12, 17, 17, 13, 0]}, "mean_frequency_cm-1": 131, "debye_temperature_of_the_mean_frequency_K": 252, "widest_gap_cm-1": 0, "zero_point_energy_meV_per_atom": 24.4, "vibrational_free_energy_meV_per_atom": {"50 K": 24, "100 K": 19, "200 K": -4, "298 K": -38, "600 K": -188, "1000 K": -446}, "vibrational_entropy_J_per_K_mol_atoms": {"50 K": 4.4, "100 K": 14.2, "200 K": 28.8, "298 K": 38.3, "600 K": 55.4, "1000 K": 68.0}, "isochoric_heat_capacity_J_per_K_mol_atoms": {"50 K": 9.4, "100 K": 18.5, "200 K": 23.0, "298 K": 24.1, "600 K": 24.7, "1000 K": 24.9}, "isochoric_specific_heat_at_298_K_J_per_g_K": 0.264, "mean_on_site_force_constant_N_per_m": {"Zr": 102}, "rms_displacement_along_one_axis_at_298_K_Å": {"Zr": 0.087}, "rms_displacement_along_one_axis_at_0_K_Å": {"Zr": 0.04}, "rms_displacement_by_axis_at_298_K_Å": {"Zr": {"c": 0.084, "perpendicular to c": 0.089}}}, "measured": ["The measured heat capacity is 25.4 J/(K·mol of atoms), at 298 K, from a thermochemical table (quoted by the CRC Handbook of Chemistry and Physics, 2000).", "The measured standard entropy is 39 J/(K·mol of atoms), at 298 K, from a thermochemical table (quoted by the CRC Handbook of Chemistry and Physics, 2000).", "A measured heat capacity is at constant pressure, and so tends to lie above one at constant volume. It also includes any share of the spins and of the conduction electrons.", "A measured entropy includes any share of the spins and of the conduction electrons, and what expansion adds, which a value at a fixed volume leaves out.", "Measured: Debye temperature 291 K (calorimetric, low-temperature limit).", "Measured: Debye temperature 291 K (α (hcp)).", "Measured: heat capacity 25.2 J/(mol K) (α, 300 K).", "Measured: heat capacity 26.4 J/(mol K).", "Measured: heat capacity 26 J/(mol K) (α, hcp, 298 K).", "Measured: standard entropy 39 J/(mol K), or 39 J/(K·mol of atoms) (298 K).", "Measured: standard entropy 39 J/(mol K) (298 K).", "Measured: standard entropy 39 J/(mol K) (hexagonal)."], "ground_state": {"method": "r²SCAN", "program": "dft", "energy_above_hull_meV_per_atom": 12, "magnetic_order": "none"}, "notes_on_the_results": {"notes": ["The zone's boundary is listed only where a wave doubles the cell. The softest mode there moves the atoms mostly perpendicular to c.", "The spectrum has no gap wider than 6 cm⁻¹.", "The remaining notes are on the crystal's structure and ground state.", "r²SCAN puts another form of this element lower, and its energy above the hull is measured from that."]}, "run_times": {"this_property": ["r²SCAN single point (2 atoms, 6,048 k-points): 5 s on 4 vCPUs (AMD EPYC).", "r²SCAN single point, 9 runs: from 10 s (2 atoms, 6,048 k-points) to 1.9 min (8 atoms, 1,512 k-points) on 16 vCPUs, summing to 6.3 min.", "phonopy, phonon spectrum and thermal properties from given force constants (2 atoms): 1 s on 4 vCPUs (Intel Xeon).", "phonopy, phonon density of states from given force constants (2 atoms): 1 s on 4 vCPUs (Intel Xeon).", "phonopy, phonon dispersion from given force constants (2 atoms): 1 s on 4 vCPUs (Intel Xeon).", "Together these used 1.7 vCPU-hours."]}}